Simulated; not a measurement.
{"material": "amorphous SiO₂/largely crystalline HfO₂ with an oxide layer of 75% Ba and 25% Eu", "family": "dipole layers between amorphous silica and largely crystalline hafnia", "design": {"dopant": "Eu", "codopant": "Ba", "share": 75}, "added_cations_1e14_per_cm2": {"Ba": 5.44, "Eu": 1.81}, "method": "Learned potentials made this structure. NEP89 quenched the two films, and PET-MAD relaxed them, and then, with every mass set to 25 u, melted the middle of the stack at 5000 K, held it at 3200 K for 4.5 ps, cooled it to 1400 K in 9 ps and then to 100 K, and relaxed it. r²SCAN in VASP at 420 eV (PAW, Γ point, dipole correction) then relaxed it for up to 12 steps, towards 0.12 eV/Å. Atoms tagged 0 stayed where the potentials put them, and those tagged 2 moved as one body. A threshold shift is the vacuum step of a blank, which is the same stack with a layer of HfO₂, less this stack's. The learned potential is poor for open 4f shells, so it melted Y in place of Eu, and only the DFT relaxation tells the two apart. There Eu is trivalent, with its 4f electrons held in the core, so their levels are left out of the gap. Our DFT code has no PAW file of Eu, Gd or Yb with 4f in the core, so VASP calculated these cells. The undoped ones are our DFT code's.", "check_against_measurements": "This method missed its check: for six elements, differences between mean shifts were 0.32 V off, where 0.25 was allowed and predicting no change gives 0.44. That supports a large change's direction, and not its size. The other quantities are unchecked. No measured shift was compared for Ba. No measured shift was compared for Eu.", "limits": "There is no silicon channel, gate metal or fixed charge, and the layer was put at the interface by hand. The potentials have no explicit long-range electrostatics. PET-MAD's energies favour large dipoles more than r²SCAN's do, so it probably exaggerates differences between layers. The slab's free faces can set its gap. The melt's height is fixed by an assumed volume for each oxide, which the added thickness mostly repeats.", "note": "This is one small glass. Its step scatters from glass to glass by 0.6 to 1.2 V, depending on the layer, so only the mean of many is a prediction. A state's shares are of its weight inside VASP's PAW spheres, and another division would give other shares.", "zero_of_the_shifts": "The blank only adds HfO₂ to HfO₂, which should shift nothing, yet its vacuum step lies 0.26 ± 0.05 V from that of the stack with no layer, for an unknown cause. So the zero of these shifts is unsure by about that much, and those from the blank were mostly more negative than the measured ones.", "threshold_shift_of_all_cells_V": {"mean": -1.198, "standard_error": 0.086, "cells": 127, "mean_from_the_stack_with_no_layer": -0.934}, "r2SCAN": {"vacuum_step_hafnia_less_silica_eV": -0.18, "slab_gap_eV": 3.24, "highest_filled_state_shares": {"Si": 0.0, "O": 0.86, "Hf": 0.01, "Ba": 0.03, "Eu": 0.1}, "lowest_empty_state_shares": {"Si": 0.0, "O": 0.19, "Hf": 0.81, "Ba": 0.0, "Eu": 0.0}, "threshold_shift_V": -0.98, "largest_force_left_eV_per_angstrom": 0.149, "dopants": {"Ba": {"effective_coordination_number": 5.96, "oxygen_bond_angstrom": 2.715, "share_of_its_oxygens_on_Si": 0.35, "share_of_its_oxygens_on_Hf": 0.69}, "Eu": {"effective_coordination_number": 6.28, "oxygen_bond_angstrom": 2.355, "share_of_its_oxygens_on_Si": 0.5, "share_of_its_oxygens_on_Hf": 0.57}}, "Si_O_Si_bridges": 44, "oxygens_on_one_Si": 8, "O_O_bonds": 0}, "structure_from_the_learned_potentials": {"cell_angstrom": [10.5, 10.5, 30.0], "elements": "Si Si O O Si O Si O Si Si O O O O O O Si O O Si O O Si O O O O O Si O O O O Si O O Si Si O O Si O Si Si O O Si Si O O O O O O Si O O O O O O O Si O O Si O Si Si O O Si O O O O O O Hf O Hf O O O Hf O O O O O O O Hf O O Hf O O O Hf O Hf Hf Hf Hf O Hf O Hf Hf O Hf O O O O O Hf O O Hf Hf O O Hf Hf O O O O O O O O O Hf Hf O O O Hf O Hf Hf Ba Ba Ba O Eu Eu O O Ba O O Ba O O O Ba O", "tags": "01010000111000011101111001001111111001100001110001010110001110011110111022211112211121111122122211112122122121122121211221212111121112221121111211111111111111111", "positions_angstrom": [[4.026, 0.804, 6.238], [9.052, 4.063, 10.828], [7.85, 9.579, 5.392], [7.587, 7.057, 9.994], [6.425, 9.243, 6.149], [7.815, 1.216, 8.605], [9.622, 6.257, 6.067], [5.628, 2.714, 8.885], [4.562, 7.993, 10.598], [2.971, 2.512, 10.867], [1.416, 5.632, 12.107], [0.784, 2.546, 5.547], [5.471, 4.987, 5.598], [0.204, 5.222, 5.366], [9.85, 6.064, 7.686], [5.126, 7.61, 9.131], [7.057, 2.26, 9.588], [1.547, 9.973, 9.568], [6.724, 6.075, 7.659], [6.337, 6.502, 9.125], [10.291, 4.451, 9.818], [3.736, 3.833, 10.358], [1.99, 4.278, 12.961], [9.876, 7.841, 5.72], [8.093, 5.905, 5.557], [9.683, 8.933, 14.413], [2.8, 4.302, 5.486], [1.184, 4.244, 7.559], [7.45, 8.35, 10.979], [6.944, 1.603, 11.083], [1.544, 6.23, 9.402], [2.351, 1.869, 9.525], [9.269, 2.648, 11.749], [4.784, 4.06, 9.161], [5.705, 5.205, 9.842], [3.598, 0.368, 7.771], [8.024, 10.09, 8.515], [1.972, 6.587, 10.932], [3.683, 9.321, 10.711], [4.524, 2.376, 6.082], [1.084, 0.961, 5.85], [5.212, 10.276, 5.765], [9.383, 9.387, 5.961], [8.362, 9.474, 13.707], [0.782, 3.937, 13.994], [1.972, 10.459, 12.303], [1.238, 4.073, 5.948], [2.177, 0.593, 8.56], [4.113, 4.438, 7.739], [4.122, 10.232, 14.03], [6.049, 7.687, 5.751], [3.599, 6.769, 11.107], [2.629, 0.649, 5.369], [8.001, 9.563, 10.05], [7.9, 1.922, 12.394], [6.734, 9.429, 7.752], [9.28, 9.691, 7.567], [1.032, 0.646, 7.438], [7.922, 3.608, 9.724], [1.806, 3.072, 11.832], [1.389, 8.07, 11.362], [10.432, 10.447, 5.268], [4.257, 4.004, 6.181], [10.059, 2.28, 15.671], [8.597, 5.184, 11.846], [2.094, 9.49, 10.994], [7.116, 9.47, 14.73], [0.467, 5.274, 8.579], [3.344, 0.746, 13.076], [8.22, 8.425, 12.394], [3.93, 1.505, 11.724], [6.55, 6.152, 6.064], [5.467, 9.884, 23.92], [7.933, 8.465, 22.577], [2.918, 10.008, 24.033], [0.428, 4.393, 18.017], [1.32, 5.832, 16.025], [0.191, 1.232, 22.018], [0.849, 3.785, 16.112], [10.44, 10.035, 24.076], [9.769, 1.461, 23.723], [1.896, 10.03, 20.336], [0.106, 8.141, 21.939], [6.898, 0.017, 20.401], [9.536, 4.798, 23.59], [7.469, 6.912, 20.586], [8.521, 2.956, 20.619], [6.077, 2.819, 19.247], [5.888, 5.69, 18.942], [0.148, 4.807, 21.91], [3.029, 6.665, 23.961], [7.957, 4.613, 22.406], [1.86, 1.361, 19.511], [0.533, 3.124, 23.87], [8.402, 6.491, 24.051], [6.689, 10.069, 22.35], [1.155, 8.06, 17.671], [10.36, 1.946, 19.082], [5.53, 5.022, 21.831], [0.075, 6.385, 17.615], [5.497, 1.409, 22.114], [5.414, 7.691, 19.612], [4.172, 8.347, 23.471], [1.862, 3.12, 22.344], [5.595, 0.858, 18.797], [2.685, 8.374, 22.057], [1.574, 10.071, 22.427], [9.097, 5.836, 16.285], [4.224, 1.161, 23.724], [8.672, 1.024, 19.843], [4.835, 7.407, 14.95], [9.594, 8.14, 23.628], [0.342, 6.55, 23.932], [3.731, 1.585, 18.966], [2.762, 4.912, 22.116], [8.913, 7.586, 18.178], [5.75, 1.851, 24.732], [6.852, 4.291, 20.141], [4.701, 9.515, 19.184], [8.62, 3.07, 24.432], [6.898, 6.439, 22.533], [10.188, 3.984, 19.855], [8.008, 0.981, 23.002], [6.394, 4.995, 16.168], [4.292, 5.048, 23.625], [5.481, 8.949, 15.901], [6.221, 7.874, 17.525], [1.756, 0.269, 17.841], [2.547, 3.047, 16.562], [3.448, 3.125, 23.794], [9.542, 9.721, 19.887], [0.104, 6.305, 19.784], [2.674, 1.868, 14.009], [5.521, 6.877, 23.907], [2.702, 1.256, 22.202], [1.656, 6.575, 22.362], [7.406, 6.094, 17.443], [5.413, 8.241, 21.711], [5.98, 4.404, 24.412], [1.589, 3.245, 20.359], [2.697, 8.992, 18.552], [3.564, 7.197, 19.205], [9.261, 7.798, 20.129], [6.809, 2.918, 23.492], [2.254, 8.153, 14.688], [7.408, 2.539, 16.082], [9.692, 6.281, 13.763], [8.363, 4.815, 18.841], [0.456, 1.43, 13.845], [3.09, 0.915, 16.138], [1.296, 0.015, 15.163], [3.565, 9.122, 16.709], [5.734, 5.293, 13.42], [8.597, 0.528, 13.071], [7.158, 2.775, 13.502], [3.928, 5.252, 17.159], [5.886, 8.252, 11.499], [5.382, 0.59, 16.79], [7.771, 0.956, 18.138], [9.917, 10.062, 16.923], [3.396, 4.671, 13.544]]}, "structure_after_r2SCAN": {"cell_angstrom": [10.5, 10.5, 30.0], "elements": "Si Si O O Si O Si O Si Si O O O O O O Si O O Si O O Si O O O O O Si O O O O Si O O Si Si O O Si O Si Si O O Si Si O O O O O O Si O O O O O O O Si O O Si O Si Si O O Si O O O O O O Hf O Hf O O O Hf O O O O O O O Hf O O Hf O O O Hf O Hf Hf Hf Hf O Hf O Hf Hf O Hf O O O O O Hf O O Hf Hf O O Hf Hf O O O O O O O O O Hf Hf O O O Hf O Hf Hf Ba Ba Ba O Eu Eu O O Ba O O Ba O O O Ba O", "tags": "01010000111000011101111001001111111001100001110001010110001110011110111022211112211121111122122211112122122121122121211221212111121112221121111211111111111111111", "positions_angstrom": [[4.026, 0.804, 6.238], [9.025, 4.078, 10.785], [7.85, 9.579, 5.392], [7.588, 7.076, 9.959], [6.425, 9.243, 6.149], [7.815, 1.216, 8.605], [9.622, 6.257, 6.067], [5.628, 2.714, 8.885], [4.553, 8.028, 10.521], [2.948, 2.549, 10.807], [1.418, 5.653, 12.014], [0.784, 2.546, 5.547], [5.471, 4.987, 5.598], [0.204, 5.222, 5.366], [9.85, 6.064, 7.686], [5.125, 7.613, 9.067], [7.056, 2.267, 9.562], [1.517, 9.995, 9.557], [6.724, 6.075, 7.659], [6.335, 6.505, 9.116], [10.294, 4.463, 9.815], [3.707, 3.876, 10.318], [2.001, 4.33, 12.88], [9.876, 7.841, 5.72], [8.093, 5.905, 5.557], [9.64, 8.961, 14.352], [2.8, 4.302, 5.486], [1.184, 4.244, 7.559], [7.446, 8.361, 10.944], [6.911, 1.606, 11.04], [1.541, 6.264, 9.347], [2.329, 1.906, 9.467], [9.231, 2.662, 11.702], [4.793, 4.067, 9.157], [5.714, 5.211, 9.841], [3.598, 0.368, 7.771], [8.024, 10.09, 8.515], [1.979, 6.622, 10.872], [3.672, 9.348, 10.625], [4.524, 2.376, 6.082], [1.084, 0.961, 5.85], [5.212, 10.276, 5.765], [9.383, 9.387, 5.961], [8.326, 9.504, 13.641], [0.758, 4.02, 13.868], [1.99, 10.488, 12.259], [1.238, 4.073, 5.948], [2.177, 0.593, 8.56], [4.113, 4.438, 7.739], [4.158, 10.316, 13.941], [6.049, 7.687, 5.751], [3.602, 6.801, 11.027], [2.629, 0.649, 5.369], [8.022, 9.574, 10.044], [7.845, 1.942, 12.35], [6.734, 9.429, 7.752], [9.28, 9.691, 7.567], [1.032, 0.646, 7.438], [7.931, 3.611, 9.654], [1.77, 3.106, 11.758], [1.388, 8.094, 11.329], [10.432, 10.447, 5.268], [4.257, 4.004, 6.181], [9.854, 2.482, 15.478], [8.524, 5.205, 11.77], [2.094, 9.512, 10.969], [7.041, 9.508, 14.6], [0.467, 5.274, 8.579], [3.349, 0.816, 13.002], [8.198, 8.42, 12.357], [3.918, 1.526, 11.618], [6.55, 6.152, 6.064], [5.227, 10.112, 23.611], [7.693, 8.693, 22.268], [2.678, 10.236, 23.724], [0.198, 4.657, 17.812], [1.046, 6.018, 15.77], [-0.054, 1.454, 21.707], [0.605, 3.979, 15.967], [10.2, 10.263, 23.767], [9.529, 1.689, 23.414], [1.69, 10.263, 20.072], [-0.135, 8.369, 21.644], [6.718, 0.217, 20.118], [9.296, 5.026, 23.281], [7.231, 7.151, 20.284], [8.287, 3.175, 20.344], [5.839, 3.026, 18.968], [5.673, 5.9, 18.668], [-0.09, 5.019, 21.61], [2.789, 6.893, 23.652], [7.717, 4.841, 22.097], [1.671, 1.588, 19.249], [0.292, 3.352, 23.561], [8.162, 6.718, 23.742], [6.449, 10.297, 22.041], [0.982, 8.257, 17.409], [10.152, 2.176, 18.824], [5.292, 5.248, 21.529], [-0.152, 6.622, 17.38], [5.257, 1.637, 21.805], [5.196, 7.908, 19.333], [3.932, 8.575, 23.162], [1.622, 3.348, 22.035], [5.437, 1.04, 18.557], [2.445, 8.602, 21.748], [1.334, 10.299, 22.118], [8.873, 6.002, 16.066], [3.984, 1.389, 23.415], [8.502, 1.25, 19.626], [4.625, 7.562, 14.755], [9.354, 8.368, 23.319], [0.102, 6.778, 23.623], [3.526, 1.735, 18.583], [2.522, 5.14, 21.807], [8.696, 7.806, 17.91], [5.51, 2.079, 24.423], [6.604, 4.501, 19.854], [4.49, 9.734, 18.965], [8.38, 3.298, 24.123], [6.658, 6.667, 22.224], [9.943, 4.201, 19.607], [7.768, 1.208, 22.693], [6.195, 5.238, 15.925], [4.052, 5.276, 23.316], [5.26, 9.159, 15.613], [5.995, 8.085, 17.283], [1.506, 0.455, 17.64], [2.31, 3.308, 16.405], [3.208, 3.353, 23.486], [9.366, 9.944, 19.587], [-0.134, 6.576, 19.534], [2.698, 1.984, 13.878], [5.28, 7.105, 23.599], [2.462, 1.484, 21.894], [1.415, 6.803, 22.054], [7.187, 6.335, 17.21], [5.181, 8.474, 21.424], [5.74, 4.632, 24.103], [1.361, 3.465, 20.069], [2.492, 9.201, 18.33], [3.35, 7.419, 18.956], [9.023, 8.045, 19.86], [6.569, 3.146, 23.183], [1.983, 8.382, 14.602], [7.249, 2.819, 15.968], [9.669, 6.348, 13.628], [8.134, 5.03, 18.591], [0.363, 1.642, 13.632], [2.996, 1.17, 16.07], [1.174, 0.224, 14.994], [3.392, 9.323, 16.524], [5.695, 5.536, 13.304], [8.554, 0.544, 12.988], [7.101, 2.828, 13.419], [3.726, 5.569, 16.807], [5.873, 8.286, 11.427], [5.282, 0.746, 16.576], [7.592, 1.207, 17.937], [9.71, 10.316, 16.726], [3.408, 4.712, 13.457]]}, "run_times": ["melt and quench of 2 cells with the learned potential PET-MAD, 64 runs (161 atoms): 1,944 to 5,264 s each on 4 vCPUs (AMD EPYC, Intel Xeon).", "r²SCAN relaxation in VASP, 128 runs (161 atoms): 1,142 to 6,429 s each on 16 vCPUs (AMD EPYC, Intel Xeon).", "HSE06 single point in VASP, 4 runs (161 atoms): 1,401 to 2,580 s each on 16 vCPUs (AMD EPYC)."]}